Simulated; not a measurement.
{"formula": "GdY2N3", "space_group": "P-3m1", "property": "effective masses", "method": {"name": "r²SCAN without spin–orbit coupling or phonons, as the bare bands' conductivity masses, averaged over each edge's carriers at 300 K", "program": "The DFT code and BoltzTraP2 26.3.1", "known_error": "We have no test on magnets, whose masses depend strongly on the functional."}, "notes": ["A carrier's mass is the harmonic mean over directions.", "The distance to the next band is the least at one k-point, among the states within 0.1 eV of the edge.", "A density-of-states mass is that of one band with both spins which would hold as many carriers.", "Spin–orbit coupling on its heavy atoms can change the masses markedly.", "The moments are held in their order, which a real crystal may have lost at 300 K. Another order, even of nearly the same energy, can halve or double a heavy mass.", "The remaining notes are on the crystal's structure and ground state.", "r²SCAN can choose the wrong magnetic order, or give one to a crystal that really has none."], "caution": "Some of these results are doubtful; see the notes after them.", "structure": {"cell": {"a": 3.48, "c": 8.529}, "sites": [["Gd", "1a", 0, 0, 0], ["Y", "2d", "1/3", "2/3", 0.3348], ["N", "1b", 0, 0, 0.5], ["N", "2d", "1/3", "2/3", 0.8305]], "relaxed_in": "r²SCAN", "starting_structure": "a calculated one from the Open Quantum Materials Database"}, "values": {"electron_mass_mₑ": 0.17, "electron_masses_by_direction_mₑ": {"in the ab plane": 0.16, "along c": 0.17}, "electron_density_of_states_mass_mₑ": 0.32, "effective_density_of_conduction_states_at_300_K_per_cm3": 4.5e+18, "conduction_bottom_at": "M", "distance_to_the_next_conduction_band_of_its_spin_eV": 3.25, "distance_to_the_conduction_bottom_of_the_other_spin_eV": 0.28, "hole_mass_mₑ": 0.47, "hole_density_of_states_mass_mₑ": 0.69, "effective_density_of_valence_states_at_300_K_per_cm3": 1.4e+19, "valence_top_at": "Γ", "distance_to_the_next_valence_band_of_its_spin_eV": 0.0, "distance_to_the_valence_top_of_the_other_spin_eV": 0.4}, "ground_state": {"method": "r²SCAN", "program": "dft", "energy_above_hull_meV_per_atom": 3, "magnetic_order": "ferromagnetic", "kind_of_order_is_decided_in_this_method": false}, "notes_on_the_results": {"notes": ["Three bands of one spin meet at the valence top, to within 5 meV.", "The gap of these bands, 0.17 eV, is well under HSE06's, 0.69, so a light band's mass is probably too light.", "The remaining notes are on the crystal's structure and ground state.", "The magnetic order is undecided, since the lowest states are too close to rank with confidence.", "The gap depends on the order: in r²SCAN and on the same k-points, another state, with opposed spins and no net moment, has a gap that is 0.27 eV wider.", "In r²SCAN, a gap as narrow as this crystal's is often half the real one, or less."]}, "run_times": {"this_property": ["r²SCAN single point with band energies (6 atoms, 576 k-points, bands at 69 k-points, spin-polarised): 23 s on 4 vCPUs (Intel Xeon).", "r²SCAN single point with band energies, 5 runs (6 atoms, 576 k-points, spin-polarised): from 8 s (bands at 255 k-points) to 19 s (bands at 252 k-points) on 16 vCPUs, summing to 63 s.", "BoltzTraP2, band interpolation and Boltzmann transport (6 atoms, 8 bands, 725 irreducible k-points): 39 s on 4 vCPUs (Intel Xeon).", "Together these used 21 vCPU-minutes."]}}